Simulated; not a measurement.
{"material": "amorphous Sn₇₁Si₂₉ oxide", "nominal_atomic_percent": {"O": 66.67, "Si": 9.67, "Sn": 23.67}, "how_its_cells_were_made": "The learned potential PET-MAD-S 1.6 cooled 6 melts of about 102 atoms (starting temperature 3600 to 3800 K) at 80 to 84 K/ps, with its pressure corrected to DFT's, to 45% of their starting temperature, and then to 300 K in a few ps. VASP, in r²SCAN+rVV10 without spin, then relaxed each glass's atoms and volume at 0 K. Springs kept the hot anions from pairing. So fast a quench leaves more disorder than a real glass has, and the composition may really crystallise or unmix.", "cells": 6, "density": {"method": "The volume that VASP's r²SCAN+rVV10 gave after the learned potential's quench.", "known_error": "It was 4% from the measured density (root mean square) in 45 oxide glasses and dense films.", "g_per_cm3": 5.21}, "thermal_conductivity": {"method": "Calculated by the harmonic theory of Allen and Feldman, in r²SCAN+rVV10 without spin, by our plane-wave PAW DFT code. That relaxed each cell's atoms again at its volume, to 0.003 eV/Å, and found its force constants by perturbation theory, at 500 eV and Γ. They were interpolated to 4×4×4 wavevectors, with the long-ranged forces of the Born charges. A mode's diffusivity sums its couplings to the others by the heat flux, and we gave that sum's delta function a Gaussian's standard deviation of 1.2 meV, which is four spacings of the lower half of the modes. The modes have Bose–Einstein statistics, and the structure is frozen at every temperature. Anharmonicity, the long free paths of sound waves, any electrons' heat and a film's interfaces are left out.", "known_error": "It usually reads low, and it failed its check on films. For about 55 bulk oxide glasses at room temperature, it gave a median 0.8 of the measured value, and 0.65 to 1.1 for eight in ten. About a quarter of those were measured as diffusivities, which we multiplied by our own heat capacities. For 19 oxide and nitride films the median was 0.8 too, but that range was 0.5 to 1.6, and it predicted the changes between one laboratory's films no better than assuming none. In–Zn and In–Ga–Zn oxides read 0.45 to 0.75, and no oxide of Hf or Zr could be checked. Other temperatures are nearly unchecked, and the cold values can be much lower still, as Si₃N₄'s was at 100 K.", "numerical_tests": "In tests on three to fourteen oxide cells each, other k-points, a higher cutoff or HSE06 moved the value at 300 K by under 2%. Twice the atoms moved Al₂O₃'s by 2%, and SiO₂'s by −1 ± 8%. VASP's force constants, with our own sum, agreed within 3% in two cells.", "at_300_k_w_per_m_k": 0.636, "its_standard_error_over_the_cells": 0.02, "by_cell_at_300_k_w_per_m_k": {"1": 0.623, "2": 0.666, "3": 0.657, "4": 0.676, "5": 0.634, "6": 0.561}, "thermal_diffusivity_at_300_k_mm2_per_s": 0.288, "by_temperature_w_per_m_k": {"100 K": 0.364, "150 K": 0.475, "200 K": 0.549, "250 K": 0.6, "300 K": 0.636, "400 K": 0.683, "500 K": 0.709, "600 K": 0.726}}, "minimum_thermal_conductivity": {"method": "Cahill and Pohl's formula, for comparison, with the speeds of sound from Voigt's averages of VASP's r²SCAN+rVV10 elastic constants. For those a learned potential proposed how the ions follow a strain.", "known_error": "For about 75 oxides and nitrides, the value at 300 K was a median 1.0 times the measured one, and 0.7 to 1.6 for eight in ten. Such cells' Young's moduli average about a fifth under the measured ones, so the speeds are probably a tenth low.", "longitudinal_and_transverse_speeds_km_per_s": [4.92, 2.67], "at_300_k_w_per_m_k": 0.92, "at_high_temperature_w_per_m_k": 1.0}, "thermodynamics": {"method": "Our harmonic sums over the same r²SCAN+rVV10 modes of our DFT code, at constant volume.", "known_error": "They weren't checked against measurements. They leave out anharmonicity, expansion, the glass transition and the configurational entropy.", "heat_capacity_j_per_g_k": {"100 K": 0.174, "150 K": 0.26, "200 K": 0.329, "250 K": 0.382, "300 K": 0.424, "400 K": 0.481, "500 K": 0.516, "600 K": 0.539}, "vibrational_entropy_at_300_k_j_per_k_and_mole_of_atoms": 18.3, "zero_point_energy_mev_per_atom": 78.9}, "vibrations": {"method": "Our sums over the same harmonic r²SCAN+rVV10 modes and Allen–Feldman diffusivities of our DFT code, with the cells pooled. A participation ratio is 1 where all atoms share a mode's energy equally.", "known_error": "They weren't checked against measurements. In four cells of various glasses, VASP's wavenumbers agreed within about 5 cm⁻¹ (root mean square). So small a cell describes the lowest band poorly, and overstates a localised mode's participation ratio.", "columns": ["per cent of the modes", "their mean diffusivity in mm²/s", "per cent of the conductivity at 300 K", "their mean participation ratio at Γ", "per cent of the infrared intensity at Γ, by the Born charges of every cell"], "by_wavenumber_per_cm": {"0 to 100": [8.4, 0.597, 24.5, 0.27, 0.9], "100 to 200": [17.8, 0.389, 32.7, 0.34, 4.9], "200 to 300": [15.2, 0.264, 17.8, 0.37, 8.5], "300 to 400": [11.6, 0.187, 8.6, 0.29, 9.8], "400 to 500": [11.8, 0.173, 6.9, 0.26, 13.6], "500 to 600": [10.3, 0.173, 5.1, 0.23, 13.7], "600 to 700": [7.6, 0.142, 2.5, 0.16, 9.2], "700 to 800": [5.2, 0.084, 0.8, 0.09, 6.8], "800 to 900": [3.7, 0.057, 0.3, 0.06, 7.1], "900 to 1000": [4.1, 0.096, 0.4, 0.07, 11.3], "1000 to 1100": [3.5, 0.11, 0.3, 0.06, 10.9], "1100 to 1200": [0.7, 0.124, 0.1, 0.03, 3.2], "1200 to 1300": [0.1, 0.012, 0.0, 0.02, 0.2]}}, "dielectric_response": {"method": "Perturbation theory in r²SCAN+rVV10 by our DFT code, on a shifted 2×2×2 mesh, with the ions' part from the harmonic modes at Γ. One soft mode can dominate that part in a cell, so these are medians over every cell.", "known_error": "These weren't themselves checked against measurements. In 356 oxide cells both constants were a median 2% above those of a method in VASP, whose static constant erred by about 25% against measured oxides. That one was 1.6 to 1.8 times too high for five of nine films with much La or Zr, and only 0.4 to 0.6 of the four highest measured constants, those of Nb₂O₅, SrTa₂O₆, LaLuO₃ and a bismuth borate.", "electronic_dielectric_constant": 3.55, "static_dielectric_constant": 11.0, "mean_born_charges_e": {"O": -1.9, "Si": 3.41, "Sn": 3.96}}, "run_times": ["r²SCAN+rVV10 relaxation, perturbation theory with a field and Allen–Feldman sums in our DFT code, 6 runs (99 to 102 atoms): 497 to 710 s each on 16 vCPUs (AMD EPYC)."]}